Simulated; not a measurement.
{"formula": "CaZnFe(AsO4)2(O2)", "space_group": "P-1", "property": "infrared spectrum", "method": {"name": "r²SCAN+U (U = 2.5 eV on Fe), from the harmonic vibrations at Γ and the Born charges, with those charges from Berry phases, and with the electronic permittivity in HSE06", "program": "dft", "known_error": "In our tests of r²SCAN on 200 measured infrared and Raman lines of 41 crystals, half of the frequencies were within 1.6% and nine in ten within 7%, soft ones worst, but no intensity was compared with a measurement; none of those tests was on a magnet."}, "notes": ["In our tests HSE06's electronic permittivity was 5% below the measured one in MnO, and 7 to 25% below PBEsol+U's in four oxides.", "By symmetry, the optical modes are 18Ag, seen in Raman spectra alone; and 24Au, seen in infrared spectra alone.", "Only a few kinds of bond are examined in naming a mode's motion, so it may also stretch others.", "The lines are at their harmonic, transverse frequencies. Stability away from Γ wasn't calculated. Intensities are areas, averaged over directions and for a mole of the formula as it's written. A relative one has the largest as 100, and is null where symmetry forbids the line. Only the main shares of the kinetic energy are given.", "The remaining notes are on the crystal's structure and ground state.", "In our tests on oxides, the gap in r²SCAN with a U missed measured ones by 0.5 eV on average, and was about as often too wide as too narrow.", "r²SCAN+U can choose the wrong magnetic order, or give one to a crystal that really has none."], "values": {"infrared_active_lines": 24, "strongest_line_cm-1": 698, "its_intensity_km_per_mol": 1588, "total_intensity_km_per_mol": 8522, "highest_polar_longitudinal_frequency_cm-1": 962, "lines": [{"frequency_cm-1": 83, "symmetry": "Au", "relative_intensity": 7, "raman_active": false, "kinetic_energy": "Ca 50%, Zn 26%"}, {"frequency_cm-1": 86, "symmetry": "Au", "relative_intensity": 10, "raman_active": false, "kinetic_energy": "Zn 34%, Ca 32%"}, {"frequency_cm-1": 103, "symmetry": "Au", "relative_intensity": 10, "raman_active": false, "kinetic_energy": "O 47%, Ca 22%, Zn 18%"}, {"frequency_cm-1": 137, "symmetry": "Au", "relative_intensity": 3, "raman_active": false, "kinetic_energy": "Ca 46%, Zn 23%, Fe 18%"}, {"frequency_cm-1": 140, "symmetry": "Au", "relative_intensity": 3, "raman_active": false, "kinetic_energy": "O 31%, Fe 28%, Ca 20%"}, {"frequency_cm-1": 148, "symmetry": "Ag", "relative_intensity": null, "raman_active": true, "kinetic_energy": "As 56%, O 44%", "motion": "shifts AsO₄ groups"}, {"frequency_cm-1": 166, "symmetry": "Ag", "relative_intensity": null, "raman_active": true, "kinetic_energy": "O 50%, As 50%", "motion": "shifts AsO₄ groups"}, {"frequency_cm-1": 175, "symmetry": "Au", "relative_intensity": 2, "raman_active": false, "kinetic_energy": "O 80%"}, {"frequency_cm-1": 186, "symmetry": "Ag", "relative_intensity": null, "raman_active": true, "kinetic_energy": "O 50%, As 50%", "motion": "shifts AsO₄ groups"}, {"frequency_cm-1": 186, "symmetry": "Au", "relative_intensity": 4, "raman_active": false, "kinetic_energy": "O 60%, Zn 17%"}, {"frequency_cm-1": 192, "symmetry": "Au", "relative_intensity": 27, "raman_active": false, "kinetic_energy": "O 35%, Zn 24%, Ca 20%"}, {"frequency_cm-1": 196, "symmetry": "Au", "relative_intensity": 2, "raman_active": false, "kinetic_energy": "O 52%, Zn 23%, Fe 17%"}, {"frequency_cm-1": 199, "symmetry": "Ag", "relative_intensity": null, "raman_active": true, "kinetic_energy": "O 84%, As 16%", "motion": "turns AsO₄ groups"}, {"frequency_cm-1": 218, "symmetry": "Au", "relative_intensity": 3, "raman_active": false, "kinetic_energy": "O 52%, Zn 23%"}, {"frequency_cm-1": 242, "symmetry": "Au", "relative_intensity": 39, "raman_active": false, "kinetic_energy": "O 62%, Fe 27%", "motion": "stretches Fe–O"}, {"frequency_cm-1": 261, "symmetry": "Ag", "relative_intensity": null, "raman_active": true, "kinetic_energy": "O 86%"}, {"frequency_cm-1": 271, "symmetry": "Au", "relative_intensity": 2, "raman_active": false, "kinetic_energy": "O 80%", "motion": "shifts O₂ groups"}, {"frequency_cm-1": 284, "symmetry": "Ag", "relative_intensity": null, "raman_active": true, "kinetic_energy": "O 89%"}, {"frequency_cm-1": 288, "symmetry": "Au", "relative_intensity": 9, "raman_active": false, "kinetic_energy": "O 40%, Fe 34%"}, {"frequency_cm-1": 302, "symmetry": "Au", "relative_intensity": 11, "raman_active": false, "kinetic_energy": "O 51%, Fe 30%"}, {"frequency_cm-1": 304, "symmetry": "Ag", "relative_intensity": null, "raman_active": true, "kinetic_energy": "O 93%"}, {"frequency_cm-1": 320, "symmetry": "Au", "relative_intensity": 6, "raman_active": false, "kinetic_energy": "O 74%, Ca 18%", "motion": "bends AsO₄ groups"}, {"frequency_cm-1": 351, "symmetry": "Ag", "relative_intensity": null, "raman_active": true, "kinetic_energy": "O 94%", "motion": "bends AsO₄ groups"}, {"frequency_cm-1": 372, "symmetry": "Au", "relative_intensity": 6, "raman_active": false, "kinetic_energy": "O 48%, As 18%, Ca 17%"}, {"frequency_cm-1": 386, "symmetry": "Ag", "relative_intensity": null, "raman_active": true, "kinetic_energy": "O 100%", "motion": "bends AsO₄ groups"}, {"frequency_cm-1": 387, "symmetry": "Au", "relative_intensity": 47, "raman_active": false, "kinetic_energy": "O 71%", "motion": "bends AsO₄ groups"}, {"frequency_cm-1": 415, "symmetry": "Ag", "relative_intensity": null, "raman_active": true, "kinetic_energy": "O 82%, As 18%", "motion": "bends AsO₄ groups"}, {"frequency_cm-1": 434, "symmetry": "Ag", "relative_intensity": null, "raman_active": true, "kinetic_energy": "O 98%", "motion": "turns O₂ groups"}, {"frequency_cm-1": 465, "symmetry": "Au", "relative_intensity": 42, "raman_active": false, "kinetic_energy": "O 79%", "motion": "bends AsO₄ groups"}, {"frequency_cm-1": 474, "symmetry": "Au", "relative_intensity": 43, "raman_active": false, "kinetic_energy": "O 86%", "motion": "bends AsO₄ groups"}, {"frequency_cm-1": 475, "symmetry": "Ag", "relative_intensity": null, "raman_active": true, "kinetic_energy": "O 87%", "motion": "bends AsO₄ groups"}, {"frequency_cm-1": 491, "symmetry": "Au", "relative_intensity": 15, "raman_active": false, "kinetic_energy": "O 66%, Fe 16%", "motion": "bends AsO₄ groups"}, {"frequency_cm-1": 505, "symmetry": "Ag", "relative_intensity": null, "raman_active": true, "kinetic_energy": "O 95%", "motion": "bends AsO₄ groups"}, {"frequency_cm-1": 698, "symmetry": "Au", "relative_intensity": 100, "raman_active": false, "kinetic_energy": "O 88%", "motion": "stretches As–O antisymmetrically"}, {"frequency_cm-1": 707, "symmetry": "Ag", "relative_intensity": null, "raman_active": true, "kinetic_energy": "O 87%", "motion": "stretches As–O antisymmetrically"}, {"frequency_cm-1": 775, "symmetry": "Au", "relative_intensity": 61, "raman_active": false, "kinetic_energy": "O 86%", "motion": "stretches As–O antisymmetrically"}, {"frequency_cm-1": 799, "symmetry": "Ag", "relative_intensity": null, "raman_active": true, "kinetic_energy": "O 85%", "motion": "stretches As–O antisymmetrically"}, {"frequency_cm-1": 820, "symmetry": "Au", "relative_intensity": 37, "raman_active": false, "kinetic_energy": "O 90%", "motion": "stretches As–O"}, {"frequency_cm-1": 823, "symmetry": "Ag", "relative_intensity": null, "raman_active": true, "kinetic_energy": "O 95%", "motion": "stretches As–O"}, {"frequency_cm-1": 918, "symmetry": "Au", "relative_intensity": 46, "raman_active": false, "kinetic_energy": "O 83%, As 17%", "motion": "stretches As–O antisymmetrically"}, {"frequency_cm-1": 927, "symmetry": "Ag", "relative_intensity": null, "raman_active": true, "kinetic_energy": "O 81%, As 19%", "motion": "stretches As–O antisymmetrically"}, {"frequency_cm-1": 1186, "symmetry": "Ag", "relative_intensity": null, "raman_active": true, "kinetic_energy": "O 100%", "motion": "stretches O–O"}]}, "structure": {"cell": {"a": 5.202, "b": 5.258, "c": 7.41, "alpha": 73.66, "beta": 73.82, "gamma": 76.55}, "sites": [["Ca", "1a", 0, 0, 0], ["Zn", "1g", 0, 0.5, 0.5], ["Fe", "1f", 0.5, 0, 0.5], ["As", "2i", 0.4374, 0.4203, 0.7889], ["O", "2i", 0.0841, 0.0845, 0.4536], ["O", "2i", 0.2214, 0.665, 0.2491], ["O", "2i", 0.277, 0.2735, 1.0037], ["O", "2i", 0.3375, 0.3105, 0.6211], ["O", "2i", 0.3474, 0.7618, 0.7443]], "relaxed_in": "r²SCAN+U (U = 2.5 eV on Fe)", "starting_structure": "a calculated one from the Alexandria database"}, "ground_state": {"method": "r²SCAN+U", "program": "dft", "energy_above_hull_meV_per_atom": 88, "magnetic_order": "antiferromagnetic"}, "notes_on_the_results": {"notes": ["The Born charges, as means over directions and each element's atoms, are 2.61 for Ca, 2.29 for Zn, 3.80 for Fe, 3.71 for As and −1.61 for O. A line's dipole needn't follow from the mean Born charges, since their principal values run from 1.81 to 2.71 for Zn, from 3.11 to 4.58 for Fe and from −3.19 to −0.25 for O."]}, "run_times": {"this_property": ["r²SCAN+U finite-difference Γ-point phonons with their ground state (30 atoms, 72 k-points, spin-polarised): 29 min on 16 vCPUs (Intel Xeon).", "r²SCAN+U single point with Berry-phase polarisation, 46 runs (30 atoms, 140 k-points, spin-polarised): 19 s to 2.6 min each on 16 vCPUs, summing to 73 min.", "HSE06 single point (30 atoms, 24 k-points, spin-polarised): 2.0 min on 16 vCPUs (Intel Xeon).", "HSE06 DFPT permittivity and Born charges with their ground state (30 atoms, 24 k-points, further k-points of its own for the field's response, spin-polarised): 14 min on 32 vCPUs (Intel Xeon).", "Together these used 36 vCPU-hours."]}}